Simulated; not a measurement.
{"formula": "CaYAl3O7", "space_group": "Cmm2", "property": "infrared spectrum", "method": {"name": "r²SCAN, from the harmonic vibrations at Γ and the Born charges", "program": "dft", "known_error": "In our tests of r²SCAN on 200 measured infrared and Raman lines of 41 crystals, half of the frequencies were within 1.6% and nine in ten within 7%, soft ones worst, but no intensity was compared with a measurement."}, "notes": ["By symmetry, the optical modes are 13A2, seen in Raman spectra alone; and 20A1 + 18B1 + 18B2, seen in both Raman and infrared spectra.", "Only a few kinds of bond are examined in naming a mode's motion, so it may also stretch others.", "The lines are at their harmonic, transverse frequencies, and a negative one is imaginary. Stability away from Γ wasn't calculated. Intensities are areas, averaged over directions and for a mole of the formula as it's written. A relative one has the largest as 100, and is null where symmetry forbids the line. Brackets give the direction of the field that is absorbed. Only the main shares of the kinetic energy are given.", "The remaining notes are on the crystal's structure and ground state.", "The gap in r²SCAN is typically 20 to 30% too narrow, by our tests."], "caution": "Some of these results are doubtful; see the notes after them.", "structure": {"cell": {"a": 10.866, "b": 10.878, "c": 5.042}, "sites": [["Ca", "4e", 0, 0.1599, 0], ["Y", "4d", 0.3391, 0, 0.0316], ["Al", "4c", 0.25, 0.25, 0.516], ["Al", "4d", 0.146, 0, 0.4729], ["Al", "4e", 0, 0.3562, 0.5596], ["O", "2a", 0, 0, 0.3347], ["O", "2b", 0, 0.5, 0.7177], ["O", "4d", 0.1529, 0, 0.8146], ["O", "4e", 0, 0.3688, 0.2163], ["O", "8f", 0.1248, 0.2863, 0.7169], ["O", "8f", 0.2214, 0.1225, 0.3118]], "relaxed_in": "r²SCAN", "starting_structure": "a calculated one from the Alexandria database"}, "values": {"infrared_active_lines": 56, "strongest_line_cm-1": 794, "its_intensity_km_per_mol": 1057, "total_intensity_km_per_mol": 7866, "highest_polar_longitudinal_frequency_cm-1": 968, "lines": [{"frequency_cm-1": -14, "symmetry": "A2", "relative_intensity": null, "raman_active": true, "kinetic_energy": "O 42%, Y 39%, Ca 18%"}, {"frequency_cm-1": 59, "symmetry": "B1 (∥ a)", "relative_intensity": 0, "raman_active": true, "kinetic_energy": "O 53%, Y 37%"}, {"frequency_cm-1": 69, "symmetry": "A2", "relative_intensity": null, "raman_active": true, "kinetic_energy": "Ca 53%, Y 30%"}, {"frequency_cm-1": 101, "symmetry": "B2 (∥ b)", "relative_intensity": 0, "raman_active": true, "kinetic_energy": "O 59%, Ca 29%"}, {"frequency_cm-1": 134, "symmetry": "B2 (∥ b)", "relative_intensity": 10, "raman_active": true, "kinetic_energy": "Y 52%, O 36%"}, {"frequency_cm-1": 143, "symmetry": "B1 (∥ a)", "relative_intensity": 40, "raman_active": true, "kinetic_energy": "Ca 56%, O 26%"}, {"frequency_cm-1": 146, "symmetry": "A1 (∥ c)", "relative_intensity": 0, "raman_active": true, "kinetic_energy": "Ca 51%, Y 38%"}, {"frequency_cm-1": 147, "symmetry": "B2 (∥ b)", "relative_intensity": 29, "raman_active": true, "kinetic_energy": "Ca 56%, O 30%"}, {"frequency_cm-1": 178, "symmetry": "B1 (∥ a)", "relative_intensity": 0, "raman_active": true, "kinetic_energy": "Y 48%, Ca 23%, O 19%"}, {"frequency_cm-1": 183, "symmetry": "B2 (∥ b)", "relative_intensity": 0, "raman_active": true, "kinetic_energy": "O 39%, Al 38%, Ca 23%"}, {"frequency_cm-1": 189, "symmetry": "B1 (∥ a)", "relative_intensity": 0, "raman_active": true, "kinetic_energy": "Al 45%, O 33%, Y 20%"}, {"frequency_cm-1": 192, "symmetry": "A1 (∥ c)", "relative_intensity": 0, "raman_active": true, "kinetic_energy": "O 41%, Y 29%, Al 15%"}, {"frequency_cm-1": 195, "symmetry": "A2", "relative_intensity": null, "raman_active": true, "kinetic_energy": "O 57%, Al 27%"}, {"frequency_cm-1": 197, "symmetry": "B1 (∥ a)", "relative_intensity": 0, "raman_active": true, "kinetic_energy": "O 73%"}, {"frequency_cm-1": 212, "symmetry": "A1 (∥ c)", "relative_intensity": 23, "raman_active": true, "kinetic_energy": "O 39%, Y 28%, Ca 25%"}, {"frequency_cm-1": 215, "symmetry": "A2", "relative_intensity": null, "raman_active": true, "kinetic_energy": "O 71%"}, {"frequency_cm-1": 224, "symmetry": "B2 (∥ b)", "relative_intensity": 2, "raman_active": true, "kinetic_energy": "O 50%, Ca 29%"}, {"frequency_cm-1": 226, "symmetry": "A1 (∥ c)", "relative_intensity": 1, "raman_active": true, "kinetic_energy": "O 42%, Y 40%, Al 15%"}, {"frequency_cm-1": 242, "symmetry": "A2", "relative_intensity": null, "raman_active": true, "kinetic_energy": "O 63%, Al 19%"}, {"frequency_cm-1": 242, "symmetry": "A1 (∥ c)", "relative_intensity": 7, "raman_active": true, "kinetic_energy": "Ca 50%, O 33%, Al 17%"}, {"frequency_cm-1": 245, "symmetry": "B1 (∥ a)", "relative_intensity": 22, "raman_active": true, "kinetic_energy": "O 51%, Y 41%"}, {"frequency_cm-1": 252, "symmetry": "B2 (∥ b)", "relative_intensity": 4, "raman_active": true, "kinetic_energy": "O 75%"}, {"frequency_cm-1": 271, "symmetry": "A2", "relative_intensity": null, "raman_active": true, "kinetic_energy": "O 78%, Al 20%"}, {"frequency_cm-1": 272, "symmetry": "B2 (∥ b)", "relative_intensity": 16, "raman_active": true, "kinetic_energy": "O 75%, Ca 16%"}, {"frequency_cm-1": 276, "symmetry": "A1 (∥ c)", "relative_intensity": 0, "raman_active": true, "kinetic_energy": "O 63%, Al 23%"}, {"frequency_cm-1": 292, "symmetry": "B2 (∥ b)", "relative_intensity": 3, "raman_active": true, "kinetic_energy": "O 53%, Al 26%, Ca 20%"}, {"frequency_cm-1": 300, "symmetry": "A1 (∥ c)", "relative_intensity": 17, "raman_active": true, "kinetic_energy": "O 67%, Ca 15%"}, {"frequency_cm-1": 303, "symmetry": "B1 (∥ a)", "relative_intensity": 10, "raman_active": true, "kinetic_energy": "O 88%"}, {"frequency_cm-1": 304, "symmetry": "A2", "relative_intensity": null, "raman_active": true, "kinetic_energy": "O 73%, Al 27%"}, {"frequency_cm-1": 318, "symmetry": "A1 (∥ c)", "relative_intensity": 7, "raman_active": true, "kinetic_energy": "O 57%, Al 27%"}, {"frequency_cm-1": 320, "symmetry": "B1 (∥ a)", "relative_intensity": 3, "raman_active": true, "kinetic_energy": "O 64%, Al 31%"}, {"frequency_cm-1": 332, "symmetry": "B2 (∥ b)", "relative_intensity": 0, "raman_active": true, "kinetic_energy": "O 59%, Al 38%"}, {"frequency_cm-1": 342, "symmetry": "A1 (∥ c)", "relative_intensity": 0, "raman_active": true, "kinetic_energy": "O 70%, Al 25%"}, {"frequency_cm-1": 351, "symmetry": "B1 (∥ a)", "relative_intensity": 16, "raman_active": true, "kinetic_energy": "O 64%, Al 35%"}, {"frequency_cm-1": 367, "symmetry": "A1 (∥ c)", "relative_intensity": 8, "raman_active": true, "kinetic_energy": "O 61%, Al 23%"}, {"frequency_cm-1": 373, "symmetry": "B2 (∥ b)", "relative_intensity": 54, "raman_active": true, "kinetic_energy": "O 65%, Al 35%"}, {"frequency_cm-1": 391, "symmetry": "B1 (∥ a)", "relative_intensity": 38, "raman_active": true, "kinetic_energy": "O 71%, Al 28%"}, {"frequency_cm-1": 394, "symmetry": "A2", "relative_intensity": null, "raman_active": true, "kinetic_energy": "O 63%, Al 32%"}, {"frequency_cm-1": 398, "symmetry": "A2", "relative_intensity": null, "raman_active": true, "kinetic_energy": "O 66%, Al 33%"}, {"frequency_cm-1": 428, "symmetry": "B1 (∥ a)", "relative_intensity": 3, "raman_active": true, "kinetic_energy": "O 52%, Al 45%"}, {"frequency_cm-1": 429, "symmetry": "B2 (∥ b)", "relative_intensity": 0, "raman_active": true, "kinetic_energy": "O 57%, Al 41%"}, {"frequency_cm-1": 431, "symmetry": "A1 (∥ c)", "relative_intensity": 0, "raman_active": true, "kinetic_energy": "O 77%, Al 18%"}, {"frequency_cm-1": 484, "symmetry": "A1 (∥ c)", "relative_intensity": 0, "raman_active": true, "kinetic_energy": "O 83%"}, {"frequency_cm-1": 506, "symmetry": "B2 (∥ b)", "relative_intensity": 2, "raman_active": true, "kinetic_energy": "O 83%, Al 16%"}, {"frequency_cm-1": 507, "symmetry": "B1 (∥ a)", "relative_intensity": 6, "raman_active": true, "kinetic_energy": "O 89%"}, {"frequency_cm-1": 584, "symmetry": "A2", "relative_intensity": null, "raman_active": true, "kinetic_energy": "O 82%, Al 18%", "motion": "stretches Al–O"}, {"frequency_cm-1": 606, "symmetry": "A1 (∥ c)", "relative_intensity": 4, "raman_active": true, "kinetic_energy": "O 67%, Al 32%"}, {"frequency_cm-1": 618, "symmetry": "A1 (∥ c)", "relative_intensity": 12, "raman_active": true, "kinetic_energy": "O 53%, Al 47%", "motion": "stretches Al–O"}, {"frequency_cm-1": 626, "symmetry": "B2 (∥ b)", "relative_intensity": 5, "raman_active": true, "kinetic_energy": "O 75%, Al 25%", "motion": "stretches Al–O"}, {"frequency_cm-1": 631, "symmetry": "A1 (∥ c)", "relative_intensity": 4, "raman_active": true, "kinetic_energy": "O 78%, Al 22%"}, {"frequency_cm-1": 634, "symmetry": "B1 (∥ a)", "relative_intensity": 13, "raman_active": true, "kinetic_energy": "O 69%, Al 31%", "motion": "stretches Al–O"}, {"frequency_cm-1": 663, "symmetry": "B2 (∥ b)", "relative_intensity": 0, "raman_active": true, "kinetic_energy": "Al 65%, O 34%", "motion": "stretches Al–O"}, {"frequency_cm-1": 668, "symmetry": "A2", "relative_intensity": null, "raman_active": true, "kinetic_energy": "Al 55%, O 44%", "motion": "stretches Al–O"}, {"frequency_cm-1": 699, "symmetry": "B1 (∥ a)", "relative_intensity": 0, "raman_active": true, "kinetic_energy": "Al 65%, O 35%", "motion": "stretches Al–O"}, {"frequency_cm-1": 703, "symmetry": "A1 (∥ c)", "relative_intensity": 9, "raman_active": true, "kinetic_energy": "O 50%, Al 50%", "motion": "stretches Al–O"}, {"frequency_cm-1": 766, "symmetry": "B2 (∥ b)", "relative_intensity": 18, "raman_active": true, "kinetic_energy": "O 56%, Al 44%", "motion": "stretches Al–O"}, {"frequency_cm-1": 771, "symmetry": "A1 (∥ c)", "relative_intensity": 53, "raman_active": true, "kinetic_energy": "O 60%, Al 40%", "motion": "stretches Al–O"}, {"frequency_cm-1": 776, "symmetry": "B2 (∥ b)", "relative_intensity": 54, "raman_active": true, "kinetic_energy": "O 68%, Al 32%", "motion": "stretches Al–O"}, {"frequency_cm-1": 780, "symmetry": "B1 (∥ a)", "relative_intensity": 0, "raman_active": true, "kinetic_energy": "O 61%, Al 39%", "motion": "stretches Al–O"}, {"frequency_cm-1": 794, "symmetry": "A1 (∥ c)", "relative_intensity": 100, "raman_active": true, "kinetic_energy": "O 56%, Al 43%", "motion": "stretches Al–O"}, {"frequency_cm-1": 807, "symmetry": "A2", "relative_intensity": null, "raman_active": true, "kinetic_energy": "O 74%, Al 26%", "motion": "stretches Al–O"}, {"frequency_cm-1": 821, "symmetry": "B1 (∥ a)", "relative_intensity": 89, "raman_active": true, "kinetic_energy": "O 70%, Al 30%", "motion": "stretches Al–O"}, {"frequency_cm-1": 826, "symmetry": "B2 (∥ b)", "relative_intensity": 41, "raman_active": true, "kinetic_energy": "O 74%, Al 26%", "motion": "stretches Al–O"}, {"frequency_cm-1": 834, "symmetry": "B1 (∥ a)", "relative_intensity": 0, "raman_active": true, "kinetic_energy": "O 72%, Al 28%", "motion": "stretches Al–O"}, {"frequency_cm-1": 853, "symmetry": "A1 (∥ c)", "relative_intensity": 0, "raman_active": true, "kinetic_energy": "O 79%, Al 21%", "motion": "stretches Al–O"}, {"frequency_cm-1": 875, "symmetry": "A2", "relative_intensity": null, "raman_active": true, "kinetic_energy": "O 75%, Al 24%", "motion": "stretches Al–O"}, {"frequency_cm-1": 881, "symmetry": "A1 (∥ c)", "relative_intensity": 0, "raman_active": true, "kinetic_energy": "O 79%, Al 21%", "motion": "stretches Al–O"}, {"frequency_cm-1": 915, "symmetry": "B2 (∥ b)", "relative_intensity": 0, "raman_active": true, "kinetic_energy": "O 76%, Al 24%", "motion": "stretches Al–O"}, {"frequency_cm-1": 942, "symmetry": "B1 (∥ a)", "relative_intensity": 18, "raman_active": true, "kinetic_energy": "O 76%, Al 24%", "motion": "stretches Al–O"}]}, "ground_state": {"method": "r²SCAN", "program": "dft", "energy_above_hull_meV_per_atom": 34, "magnetic_order": "none"}, "notes_on_the_results": {"notes": ["The second strongest line, at 821 cm⁻¹, is 89% as strong as the strongest, so a small error could make them change places.", "The Born charges, as means over directions and each element's atoms, are 2.44 for Ca, 3.65 for Y, 2.50 for Al and −1.94 for O. A line's dipole needn't follow from the mean Born charges, since their principal values run from −2.50 to −1.52 for O.", "The lowest vibration at Γ, at 14i cm⁻¹, is too near zero to tell whether the crystal would distort."]}, "run_times": {"this_property": ["r²SCAN DFPT Γ-point phonons, permittivity and Born charges with their ground state (24 atoms, 45 k-points, further k-points of its own for the field's response): 47 s on 16 vCPUs (Intel Xeon)."]}}